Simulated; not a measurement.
{"title": "GeH₃* → GeH₂* + H*, at the two atoms of one dimer (Ge–GeH₃ and Ge–H) on Ge(001)-2×1, strained by +1.5% in its plane", "sort": "decomposition of an adsorbed fragment", "process": "epitaxy on Ge from the vapour, or its doping, pretreatment or contamination", "equation": "GeH₃* → GeH₂* + H*", "surface": "Ge(001)-2×1, strained by +1.5% in its plane: rows of dimers, eight to a cell. It is clean but for the reacting site. The site is the two atoms of one dimer (Ge and Ge), of which the first bears GeH₃ and the second H. In the equation, * marks a group on the surface.", "series": [{"series": "decomposition of an adsorbed fragment, as the strain changes (reaction: GeH₃* → GeH₂* + H*; crystal: Ge; face: (001)-2×1; cover of the other sites: none; other atom's group: H; at the two atoms of one dimer (Ge–GeH₃ and Ge–H))", "what_changes": "the strain", "here": "strained by +1.5% in its plane"}, {"series": "decomposition of an adsorbed fragment, as the crystal changes (reaction: GeH₃* → GeH₂* + H*; face: (001)-2×1; cover of the other sites: none; site: the two atoms of one dimer; other atom's group: H; strain: strained by +1.5% in its plane)", "what_changes": "the crystal", "here": "Ge, at the two atoms of one dimer (Ge–GeH₃ and Ge–H)"}, {"series": "decomposition of an adsorbed fragment, as the reaction changes (crystal: Ge; face: (001)-2×1; cover of the other sites: none; site: the two atoms of one dimer; other atom's group: H; strain: strained by +1.5% in its plane)", "what_changes": "the reaction", "here": "GeH₃* → GeH₂* + H*, at the two atoms of one dimer (Ge–GeH₃ and Ge–H)"}], "method": {"slab": "The slab has 7 atomic layers, and was built, before its strain, at the bulk's r²SCAN+rVV10 lattice constants. Its lowest two layers are held, as is the underside's ending of H. The top's reconstruction and cover were chosen, and weren't tested against others. For this record DFT relaxed all but the 64 held atoms of the slab's 149 (Ge₁₁₃H₃₆), in a periodic cell of 16.24 by 16.24 Å at 90° (2.64 nm²) that is 25 Å high.", "dft": "Plane-wave PAW DFT in our DFT code, with a cutoff of 510 eV (around which the plane waves fade out), the single k-point (0.25, 0.25), Gaussian smearing of 0.02 eV and a dipole correction. Structures were converged on r²SCAN+rVV10's own forces, to 0.03 eV/Å unless a doubt says otherwise, by our optimiser, in which a learned potential only chooses the next point. Each energy is then a single point with a search for lower electronic states, magnetic ones included. The values in HSE06-D3(BJ), rev-vdW-DF2 and RPBE are such single points on r²SCAN+rVV10's structures, and not those methods' own minima or saddles. RPBE has no dispersion term, so can put a state that dispersion binds, as it does a large adsorbed molecule, far too high.", "search": "Paths were searched with the potential PET-MAD (PET-MAD-S 1.6, learned from r²SCAN without spin), with D3(BJ) added. From 7 choices of reacting atoms it relaxed 240 poses with the bonds half made, tried to climb from 9 of them to saddles, and drove the bonds from 30 other starts, and found 18 paths, repeats included. The choices were of these sorts: the group's H moves to a surface Ge atom that is two bonds from its site, and its Ge atom bonds to a surface Ge atom that is bonded to its site; the group's H moves to a surface Ge atom that is two bonds from its site, and its Ge atom bonds to a surface Ge atom that is two bonds from its site; the group's H moves to a surface Ge atom that is three or more bonds from its site, and its Ge atom bonds to a surface Ge atom that is bonded to its site; the group's H moves to a surface Ge atom that is three or more bonds from its site, and its Ge atom bonds to a surface Ge atom that is two bonds from its site. 4 of the lowest paths were then tried in DFT. A path, or another reaction altogether, may exist.", "zero_point_terms": "They are harmonic, from the vibrations of 13 atoms at and around the reacting bonds, with all the others held. Each is for r²SCAN+rVV10's own states, and needn't suit a method whose value is between others.", "warnings": "The optimiser's points go through the program's interface for dynamics, which can warn of a trajectory's energy whenever the search jumps to an unrelated structure. A real change of electronic state at a given structure shows against its single point, and is then listed as a doubt."}, "known_errors": ["This sort of step missed our check against measurements. Against a barrier that we estimated from the measured lifetime of SiH₃ on Si(001) and an assumed prefactor, with zero-point terms added and the lowest of our mechanisms, r²SCAN+rVV10 was 0.34 eV too low (36% of its size). On the same structures the error was 0.34 eV (37%) in HSE06-D3(BJ), 0.53 eV (56%) in rev-vdW-DF2, 0.40 eV (43%) in RPBE.", "In 94 random steps of this kind, a second search with two to four times the tries found a path more than 0.1 eV lower, or one with no barrier, in 6, where barriers averaged 1.0 eV. Six slower ones hadn't ended, and neither search can find a mechanism that wasn't among its routes.", "On our structures, mostly of non-metals, VASP's single points repeated 133 of r²SCAN+rVV10's barriers to 0.008 eV on average (1% of their mean size), and 159 reaction energies to 0.012 eV (1%). A finer k-mesh moved such values by under 0.01 eV on average (under 1%), and by 0.17 eV at most.", "Energies are electronic ones, extrapolated to no smearing, with no zero-point, thermal or entropy terms and no spin–orbit coupling. They hold for this slab and coverage, and the slab's size wasn't varied for this case."], "doubts": ["Some of these results are doubtful; see the notes after them."], "reacting_bonds": {"where_the_product's_search_began": "the group's H moves to a surface Ge atom that is two bonds from its site, and its Ge atom bonds to a surface Ge atom that is two bonds from its site", "bonds_to_form": ["H149–Ge15", "Ge146–Ge7"], "bonds_to_break": ["Ge146–H149"]}, "outcome": "No path for this step was found, so the barrier is unknown. One search ended thus: “The search hadn't ended after 540 DFT calculations.” The surface after the step is the product that the potential put first, relaxed by DFT. The lowest product found is another.", "values": [{"quantity": "barrier", "definition": "No path was found.", "eV": null}, {"quantity": "reaction energy", "definition": "The energy of the surface after the step less that of the surface before the step. It's negative where the step releases energy.", "eV": {"r²SCAN+rVV10": -0.08, "HSE06-D3(BJ)": 0.06, "rev-vdW-DF2": 0.26, "RPBE": 0.34}, "agreement": "The slab's 3 methods with dispersion disagree on the sign, and span 0.34 eV. RPBE, without dispersion, has the opposite sign to r²SCAN+rVV10.", "zero_point_term_to_add_eV": {"r²SCAN+rVV10": -0.01}}, {"quantity": "reaction energy to the lowest product found", "definition": "The same equation's energy, to the lowest product of a separate search over sites and conformers, which was built by rule and relaxed by DFT. No path to that product was calculated. This case's series take this value. Its route or site, before it relaxed: the group's Ge atom bridges to a Ge atom of the next dimer along the row, and what it loses takes that dimer's other atom. In it Ge15 is bonded to Ge27, Ge16, Ge146 and Ge31; Ge16 is bonded to H147, Ge28, Ge32 and Ge15; Ge146 is bonded to H148, H149, Ge11 and Ge15; H147 is bonded to Ge16.", "eV": {"r²SCAN+rVV10": -0.37, "HSE06-D3(BJ)": -0.3, "rev-vdW-DF2": -0.21, "RPBE": -0.12}, "agreement": "The slab's 3 methods with dispersion agree on the sign, and span 0.16 eV, or 43% of r²SCAN+rVV10's value. RPBE, without dispersion, has the same sign as r²SCAN+rVV10."}], "states": {"about": "All of these are r²SCAN+rVV10's, unless a key names another method. An atom's number is its place in the cell, and a bonded neighbour is any atom within about 1.3 times the sum of the covalent radii, which at a saddle can be a mere contact. Energies count from the surface before the step, with any arriving gas far away. Stiff vibrations are the harmonic ones above 1300 cm⁻¹, of the atoms around the reacting bonds alone. Bader's charges are left out where their basins were doubtful, and on a slab with covalent bonds between like atoms, where their signs can mislead. Löwdin's are on another scale, and are too positive by the electrons that their orbitals miss, as their mean shows. Atoms' moments are Hirshfeld's. A slab's gap and edges are those of the whole thin slab at its k-points, surface states and underside included, so they aren't the material's own. Those points omit Γ, so they can overstate even the slab's gap, and serve only to compare states. The dipole is the whole cell's, and is positive where its positive end is on top.", "in_order": [{"state": "the surface before the step", "is": "a minimum", "energy_eV": 0.0, "lengths_Å": {"H149–Ge15": 4.5, "Ge146–Ge7": 5.01, "Ge146–H149": 1.53}, "stiff_vibrations_per_cm": [2107, 2127, 2136], "bonded_neighbours_Å": {"Ge7": "Ge19 2.45, Ge23 2.46, Ge8 2.52", "Ge15": "Ge31 2.45, Ge27 2.46, Ge16 2.51", "Ge146": "H149 1.53, H148 1.53, H147 1.53, Ge11 2.42", "H149": "Ge146 1.53"}, "loewdin_charges_e": {"Ge7": 0.2, "Ge15": 0.2, "Ge146": 0.29, "H149": -0.03, "mean of all atoms": 0.03}, "gap_eV": {"r²SCAN+rVV10": 0.65, "HSE06-D3(BJ)": 0.99}, "band_edges_from_the_vacuum_eV": {"r²SCAN+rVV10": {"highest_filled": -5.11, "lowest_empty": -4.46}, "HSE06-D3(BJ)": {"highest_filled": -5.21, "lowest_empty": -4.22}}, "dipole_e_Å": -0.06}, {"state": "the surface after the step", "is": "a minimum", "energy_eV": -0.08, "lengths_Å": {"H149–Ge15": 1.54, "Ge146–Ge7": 2.53, "Ge146–H149": 6.13}, "stiff_vibrations_per_cm": [2036, 2043, 2069], "bonded_neighbours_Å": {"Ge7": "Ge23 2.46, Ge146 2.53, Ge8 2.53, Ge19 2.57", "Ge15": "H149 1.54, Ge27 2.48, Ge31 2.49, Ge16 2.53", "Ge146": "H148 1.54, H147 1.54, Ge11 2.52, Ge7 2.53", "H149": "Ge15 1.54"}, "loewdin_charges_e": {"Ge7": -0.01, "Ge15": 0.09, "Ge146": 0.23, "H149": -0.01, "mean of all atoms": 0.03}, "moments_muB": {"cell": 0.0, "Ge8": 0.52, "Ge16": -0.52}, "gap_eV": {"r²SCAN+rVV10": 0.6, "HSE06-D3(BJ)": 0.93}, "band_edges_from_the_vacuum_eV": {"r²SCAN+rVV10": {"highest_filled": -5.03, "lowest_empty": -4.43}, "HSE06-D3(BJ)": {"highest_filled": -5.13, "lowest_empty": -4.19}}, "dipole_e_Å": -0.03}]}, "structures": {"about": "Positions in Å of the reacting groups and the atoms that hold them, with the vacuum along +z. The slab is periodic in its plane, so two bonded atoms may be printed a cell apart. The minima and saddles are r²SCAN+rVV10's.", "the surface before the step": "Ge7 9.17 4.02 14.83; Ge8 11.56 4.08 15.62; Ge11 8.96 8.12 15.23; Ge15 9.17 12.22 14.83; Ge16 11.56 12.16 15.62; Ge19 8.22 1.89 14.05; Ge23 8.23 6.12 13.97; Ge27 8.23 10.12 13.96; Ge31 8.22 14.35 14.05; Ge146 7.93 8.12 17.41; H147 6.41 8.14 17.23; H148 8.31 6.87 18.19; H149 8.35 9.36 18.20", "the surface after the step": "Ge7 8.83 4.28 15.22; Ge8 11.35 4.13 15.23; Ge11 8.88 7.87 15.23; Ge15 8.83 12.19 15.26; Ge16 11.36 12.15 15.28; Ge19 8.20 2.02 14.18; Ge23 8.30 6.09 13.64; Ge27 8.20 10.07 14.13; Ge31 8.22 -1.94 14.07; Ge146 8.22 6.08 16.89; H147 6.69 6.10 16.99; H148 8.80 6.08 18.31; H149 8.37 12.21 16.73"}, "notes_on_the_results": {"doubts": ["A further relaxation, which began with an unpaired electron on each lone dangling bond, lowered the surface after the step by 0.10 eV in r²SCAN+rVV10, and the values use that form. The way to it wasn't calculated, and any other state with two such bonds may be too high by about as much."]}, "run_times": ["relaxations with the learned potential PET-MAD and D3(BJ) (149 atoms): 31 s on 8 vCPUs (Intel Xeon).", "r²SCAN+rVV10 relaxation in our DFT code, with the learned potential PET-MAD choosing the steps, 8 runs (149 to 151 atoms): 292 to 687 s each on 16 vCPUs (AMD EPYC, Intel Xeon).", "r²SCAN+rVV10 single point in our DFT code, with a search for lower electronic states, 7 runs (149 atoms): 447 to 792 s each on 16 vCPUs (Intel Xeon, Intel Xeon 6975P-C).", "search for the step's paths with the learned potential PET-MAD and D3(BJ), 2 runs (149 atoms): 2,658 to 7,280 s each on 16 vCPUs (AMD EPYC).", "r²SCAN+rVV10 search for saddles and their ends in our DFT code, with the learned potential PET-MAD choosing the steps, 2 runs (149 atoms): 21,787 to 28,740 s each on 16 vCPUs (AMD EPYC).", "search for the lowest product with the learned potential PET-MAD and D3(BJ) (149 atoms): 471 s on 16 vCPUs (AMD EPYC).", "rev-vdW-DF2 single point in our DFT code, with a search for lower electronic states, 3 runs (149 atoms): 331 to 604 s each on 16 vCPUs (Intel Xeon).", "RPBE single point in our DFT code, with a search for lower electronic states, 3 runs (149 atoms): 178 to 590 s each on 16 vCPUs (AMD EPYC, Intel Xeon).", "a run of our DFT code that needed more memory (149 atoms): 621 s on 16 vCPUs (Intel Xeon).", "HSE06-D3(BJ) single point in our DFT code, with a search for lower electronic states, 2 runs (149 atoms): 1,466 to 1,490 s each on 32 vCPUs (Intel Xeon).", "r²SCAN+rVV10 force constants by finite differences in our DFT code, 2 runs (149 atoms): 2,735 to 8,568 s each on 16 vCPUs (AMD EPYC, Intel Xeon).", "HSE06-D3(BJ) single point in our DFT code, with a search for lower electronic states (149 atoms): 38 s on one H100."]}